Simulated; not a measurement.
{"formula": "LuBi(BO3)2", "space_group": "R-3", "property": "point defect", "of": {"defect": "N on O's site"}, "method": {"name": "HSE06 supercell at one k-point, with the atoms held where r²SCAN left them after a search in PBEsol, and corrected for its size", "program": "VASP 6.6.1, with our DFT code for the band gap and the permittivities, and pydefect 0.10.1 for the correction"}, "notes": ["Charges from +3 to −1 were calculated, in a supercell of 60 atoms whose images lie 9.5 Å apart. There, at one mean-value k-point, away from Γ, VASP relaxed 16 defect structures with PBEsol, and then, with r²SCAN, the best at each charge that the defect held. A relaxation stops, often at its first step in the second functional, once it is predicted to gain under 4 meV more in the first or 8 meV in the second, and that gain is counted. One that runs out of steps may have up to 50 meV left. The size correction (after Kumagai and Oba) uses a static permittivity of 17.0 to 19.6 by axis.", "Only the nearest neighbours are listed, so longer bonds may be left out.", "In such a compound of Bi, HSE06's gap may be too wide as well as too narrow, and the levels' depths err with it.", "The remaining notes are on the crystal's structure and ground state.", "With spin–orbit coupling a gap in r²SCAN is usually too narrow, so it needn't be nearer the real one than the gap without."], "caution": "Some of these results are doubtful; see the notes after them.", "structure": {"cell": {"a": 5.025, "c": 16.617}, "sites": [["Lu", "3a", 0, 0, 0], ["Bi", "3b", 0, 0, 0.5], ["B", "6c", 0, 0, 0.2528], ["O", "18f", 0.0215, 0.2844, 0.7473]], "relaxed_in": "r²SCAN", "starting_structure": "a calculated one, made by putting other elements into a structure from the Materials Project or the Crystallography Open Database and relaxing it with the learned potential PET-OMat"}, "values": {"host_band_gap_eV": 5.25, "stable_charges": null, "transition_levels": [{"charges": "+2/+1", "above_valence_band_eV": null, "below_conduction_band_eV": null}, {"charges": "+1/0", "above_valence_band_eV": 0.66, "below_conduction_band_eV": 4.59}, {"charges": "0/-1", "above_valence_band_eV": 1.6, "below_conduction_band_eV": 3.65}]}, "ground_state": {"method": "r²SCAN", "program": "our DFT code", "energy_above_hull_meV_per_atom": 11, "magnetic_order": "none"}, "notes_on_the_results": {"notes": ["VASP then ran HSE06 on five of the defect's structures and on the perfect cell, with the atoms held. Those are the states that were stable in r²SCAN or might become so, and the hybrid hasn't tested any other charge. The valence-band top is the perfect cell's highest level, moved by r²SCAN's step from its k-point to the true top, and the gap of 5.2 eV is HSE06's by our DFT code. These values leave out spin–orbit coupling, which narrows the ground state's gap by 0.92 eV.", "The study in r²SCAN has these doubts. At a charge of +2, but for the move of the valence-band top to HSE06's, holes are bound hardly more deeply than in the perfect crystal, if at all, and may lie on the host. So that charge isn't counted. Whether a charge more positive than +1 is stable isn't known, since that turns on an energy that this method can't give. The hybrid ran only on its structures, so a level beside a charge of +2 isn't settled here either.", "As the Fermi level rises through the gap, the defect's charge seems to go from +2 to +1, then 0, then −1. (+2/+1) isn't settled, and came out 0.48 eV above the valence-band top and 4.76 eV below the conduction-band bottom. (+1/0) lies 0.66 eV above the valence-band top and 4.59 eV below the conduction-band bottom. (0/−1) lies 1.60 eV above the valence-band top and 3.65 eV below the conduction-band bottom.", "Counting from the valence-band top, the study from r²SCAN's energies, in the same gap, has (+2/+1) at 0.58 eV; (+1/0) at 0.82 eV; (0/−1) at 1.65 eV. Not all of that study's levels are settled.", "At a charge of −1, it has 1 B at 1.42 Å, 1 Bi at 2.16 Å and 1 Lu at 2.23 Å, where O had 1 B at 1.38 Å and 1 Lu at 2.22 Å. At a charge of 0, with one unpaired electron and 75% of the atoms' spin on one N, it has 1 B at 1.44 Å, where O had 1 B at 1.38 Å. At a charge of +1, it has 1 B at 1.44 Å and 1 Bi at 2.15 Å, where O had 1 B at 1.38 Å. At a charge of +2, with one unpaired electron and 72% of the atoms' spin on one N, it has 1 B at 1.49 Å and 1 Bi at 2.24 Å, where O had 1 B at 1.38 Å and 1 Bi at 2.39 Å.", "The remaining notes are on the crystal's structure and ground state.", "Without spin–orbit coupling, a wide gap in r²SCAN of an oxide of Bi is typically within about 10% of the measured edge of absorption."], "on_the_method": {"known_error": "Only two deep acceptors' levels were checked, which were 0.06 and 0.13 eV deeper than measured."}}, "run_times": {"this_property": ["Our DFT code, r²SCAN single point (10 atoms, 81 k-points): 4 s on 4 vCPUs (Intel Xeon).", "Our DFT code, HSE06 single point with band energies (10 atoms, 50 k-points, bands at 2 k-points): 34 s on 16 vCPUs (Intel Xeon).", "Our DFT code, r²SCAN single point with band energies (10 atoms, 196 k-points, bands at 4 k-points): 22 s on 4 vCPUs (Intel Xeon).", "Our DFT code, r²SCAN DFPT Γ-point phonons, permittivity and Born charges with their ground state (10 atoms, 81 k-points, further k-points of its own for the field's response): 17 s on 16 vCPUs (Intel Xeon).", "pydefect, finite-size charge corrections, 21 runs: 2 to 3 s each on 4 vCPUs, summing to 48 s.", "Its runs, timed or not, include those on the perfect crystal, and the semilocal search for the defect's structures."]}}